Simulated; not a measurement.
{"formula": "VRh2", "space_group": "Pnma", "property": "relaxed structure and formation energy", "method": {"name": "r²SCAN", "program": "dft", "known_error": "On alloys and other crystals with few anions or none in our tests, it missed measured formation enthalpies by 0.05 eV per atom and volumes by 1.5% on average. Its competing phases and elements may have used any of our builds. Put on one zero, their energies agreed within 0.13 meV per atom in nine of ten, but about one magnetic run in fifty ended in another state."}, "notes": ["A learned potential took the relaxation's first steps, and DFT finished it. No distortion of lower symmetry was looked for, except any that an order of spins or orbitals brings, so the crystal may be unstable against one.", "The hull is built from a list of measured and predicted phases of these elements, in the same method. Most of those were relaxed by a learned potential and then loosely by DFT, which in a few left the potential's cell as it was.", "In our tests the cohesive energies of 22 transition metals missed by 0.4 eV per atom on average, and a compound carries its elements' errors in proportion.", "The states at the Fermi level are averaged over about 0.1 eV.", "A label such as Rh1 counts that element's sites, in the structure's order.", "The formation energy is relative to bcc V and fcc Rh.", "Our list of phases has no other structure of this formula, so none was compared."], "values": {"formation_energy_eV_per_atom": -0.422, "energy_above_hull_meV_per_atom": 8, "cohesive_energy_eV_per_atom": 5.61, "band_gap_eV": 0.0, "states_at_fermi_level_per_eV_per_atom": 0.8, "unenhanced_sommerfeld_coefficient_mJ_per_K2_per_mol_of_atoms": 1.87, "density_g_per_cm3": 10.44, "volume_Å3_per_atom": 13.61, "magnetic_order": "none", "dimensions_of_bonding": 3, "is_polar": false, "nearest_neighbours_Å": {"V–Rh": 2.48}, "neighbours": {"V": "10 Rh at 2.48 to 2.86 Å and 4 V (2 at 3.28 and 2 at 3.36 Å)", "Rh1": "5 V (2 at 2.48, 1 at 2.54 and 2 at 2.86 Å) and 8 Rh at 2.68 to 2.91 Å", "Rh2": "5 V at 2.48 to 2.75 Å and 8 Rh at 2.78 to 2.91 Å"}, "lowest_mixture_of_other_formulas": [{"formula": "VRh3", "space_group": "P6_3/mmc", "share_of_atoms": 0.667, "formation_energy_eV_per_atom": -0.424, "structure_is_from": "the Materials Project"}, {"formula": "VRh", "space_group": "Cmmm", "share_of_atoms": 0.333, "formation_energy_eV_per_atom": -0.442, "structure_is_from": "the Materials Project"}], "energy_above_that_mixture_meV_per_atom": 8}, "structure": {"cell": {"a": 5.178, "b": 4.104, "c": 7.684}, "sites": [["V", "4c", 0.1856, 0.25, 0.1104], ["Rh", "4c", 0.0435, 0.25, 0.7945], ["Rh", "4c", 0.16, 0.25, 0.436]], "relaxed_in": "r²SCAN", "before_relaxation": {"source": "a calculated one from the Alexandria database", "space_group": "Pnma", "cell": {"a": 5.235, "b": 4.128, "c": 7.761}, "sites": [["V", "4c", 0.1882, 0.25, 0.1118], ["Rh", "4c", 0.0468, 0.25, 0.794], ["Rh", "4c", 0.1613, 0.25, 0.4369]]}}, "notes_on_the_results": {"notes": ["The VRh₃ in the mixture lies 9 meV per atom below a measured form, which is in space group Pm-3m (COD 1523066).", "The relaxed crystal is itself among the listed phases, one built by analogy with a form of TaRh₂.", "No lower state came from starting with parallel or opposed spins."]}, "run_times": {"relaxation_and_ground_state": ["The learned potential PET-OMat, first guess at the structure, which DFT may not use (12 atoms): 9 s on 4 vCPUs (AMD EPYC).", "r²SCAN single point, 10 runs (12 atoms): from 9 s (240 k-points, light settings) to 59 s (210 k-points, spin-polarised, light settings) on 4 vCPUs, summing to 4.3 min.", "r²SCAN single point, 3 runs (spin-polarised, light settings): from 14 s (12 atoms, 210 k-points) to 28 s (24 atoms, 120 k-points) on 16 vCPUs, summing to 69 s.", "r²SCAN relaxation (12 atoms, 240 k-points, 7 steps): 53 s on 4 vCPUs (Intel Xeon Platinum 8488C).", "r²SCAN single point with band energies (12 atoms, 280 k-points, bands at 240 k-points): 22 s on 4 vCPUs (Intel Xeon 6975P-C).", "Together these used 41 vCPU-minutes."]}}